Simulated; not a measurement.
{"formula": "C20H8F12N2O8Ru2", "space_group": "P-1", "property": "band gap", "method": {"name": "HSE06, without phonons or spin–orbit coupling", "program": "dft", "known_error": "In our one test on a magnet of a 4d or 5d metal HSE06's gap was about 2 eV wider than the measured one, and in 44 magnetic insulators of 3d metals it missed by 0.7 eV on average."}, "notes": ["Whether the gap is direct is judged in the zone of the magnetic cell, which is twice as large as the crystal's primitive cell and folds its bands.", "An atomic sphere holds only a third to three quarters of a 4d or 5d ion's spin.", "The remaining notes are on the crystal's structure and ground state.", "r²SCAN+rVV10 can choose the wrong magnetic order, or give one to a crystal that really has none."], "caution": "The crystal's structure or ground state is in some doubt; see the notes after the results.", "structure": {"cell": {"a": 8.387, "b": 8.638, "c": 8.975, "alpha": 112.41, "beta": 92.35, "gamma": 91.3}, "sites": [["N", "2i", 0.0143, 0.3852, 0.3388], ["H", "2i", 0.2324, 0.629, 0.8551], ["H", "2i", 0.2958, 0.2559, 0.2846], ["H", "2i", 0.4789, 0.477, 0.7758], ["H", "2i", 0.5118, 0.2929, 0.4893], ["Ru", "2i", 0.0017, 0.1317, 0.1013], ["C", "2i", 0.1167, 0.8746, 0.2032], ["C", "2i", 0.1197, 0.5298, 0.6155], ["C", "2i", 0.1354, 0.4157, 0.451], ["C", "2i", 0.1739, 0.8044, 0.3291], ["C", "2i", 0.2468, 0.5483, 0.731], ["C", "2i", 0.2789, 0.0696, 0.9143], ["C", "2i", 0.2813, 0.3346, 0.4091], ["C", "2i", 0.3831, 0.4628, 0.6864], ["C", "2i", 0.4013, 0.3567, 0.5235], ["C", "2i", 0.4389, 0.1119, 0.8577], ["O", "2i", 0.0937, 0.7724, 0.06], ["O", "2i", 0.094, 0.0286, 0.2578], ["O", "2i", 0.2206, 0.9248, 0.836], ["O", "2i", 0.2211, 0.1836, 0.0304], ["F", "2i", 0.0489, 0.7867, 0.4111], ["F", "2i", 0.2375, 0.6549, 0.2604], ["F", "2i", 0.2823, 0.9083, 0.435], ["F", "2i", 0.4159, 0.1279, 0.7163], ["F", "2i", 0.4585, 0.0117, 0.1634], ["F", "2i", 0.5088, 0.2536, 0.9632]], "relaxed_in": "r²SCAN+rVV10", "starting_structure": "a measured one from the Crystallography Open Database"}, "values": {"band_gap_eV": 1.72, "gap_type": "direct", "least_direct_gap_eV": 1.72, "sizes_of_the_largest_moments_within_atomic_spheres_μB": {"Ru": 0.76}}, "ground_state": {"method": "r²SCAN+rVV10", "program": "dft", "energy_above_hull_meV_per_atom": 226, "band_gap_eV": 0.53, "magnetic_order": "antiferromagnetic"}, "notes_on_the_results": {"notes": ["The remaining notes are on the crystal's structure and ground state.", "The ground state leaves out spin–orbit coupling, which is strong on Ru, and can change or remove the moments, and with them the order and any gap."]}, "run_times": {"this_property": ["HSE06 single point with band energies (104 atoms, 4 k-points, bands at 6 k-points, spin-polarised): 2.4 min on 32 vCPUs (AMD EPYC)."]}}